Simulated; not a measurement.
{"step": "MoCl4* → MoCl3* + Cl*", "covered_by": "N(CH3)2*, 5 in the cell, or 3.7 a nm²", "face": "Mo₃Si(110)", "about": "Part of a network of reactions for the thermal atomic layer deposition of Mo3Si on itself. The slab was cut from the crystal at rev-vdW-DF2's lattice (a = 4.891 Å), and is 6.7 Å thick, with its lowest 44% of atoms held and Si outermost. In rev-vdW-DF2 it had the lowest surface energy of 15 endings of 5 low-index faces that aren't polar, each in its smallest cell, at chemical potentials midway between those of the film's equilibria with its two neighbouring solids. In rev-vdW-DF2's tests of this slab with Cl, CO and an adatom, a finer k-mesh than the energies' moved an energy of adsorption by up to 0.008 eV (0.5%), a wider cell (where the site was the same) by 0.005 eV (0.3%), and more held layers by 0.05 eV (3.1%), where the percentages are of those energies' mean size.", "method": "Plane-wave PAW DFT in our DFT code. rev-vdW-DF2 made the structures and vibrations, from starts that learned potentials proposed, and r²SCAN+rVV10, optB88-vdW and RPBE are single points on those structures. optB88-vdW is close kin to rev-vdW-DF2, so their agreement shows little. RPBE has no dispersion, so it binds large fragments too weakly, to the slab and to each other. A star marks what is adsorbed. Energies are electronic, with no zero-point energy unless they say so. PET-MAD ran with D3 dispersion. The slab is Mo48Si24, with its lowest 32 atoms held, in a cell of 1.35 nm² by 22.5 Å, with a dipole correction. Its k-mesh is 2×2 shifted for structures and 3×3 shifted for energies, which are extrapolated from a Gaussian smearing of 0.2 eV. Each energy had a search for lower electronic states. rev-vdW-DF2's also tested for a magnet, and the other methods have spin only where it found one. In a bond or a structure the slab's atoms are marked (s) and the layer's (l), and z is from the slab's highest atom under the layer alone. Atoms count as bonded within 1.22 times the sum of their covalent radii plus 0.1 Å, and hollows of different stacking aren't told apart. Wavenumbers are with the slab held still, so by the reduced mass the stretch of a bond to one of its atoms is too low, by up to about half where that atom is much the lighter. The layer is held still too, so the stretch of a heavy atom's bond to one of its light atoms can be several times too low. The layer's copies are spectators, and whatever the equation names is added to them. Every structure has that same count, which stay whole on the slab but are arranged anew, and its energy is taken against the layer alone, as its own search arranged it, which needn't be the lowest way. What is added can squeeze the spectators into the rest of a small cell, which can cost more than on a wide face at this coverage. Only a metal atom that is added, bare or in a complex, may bond to spectators, and not if one of its ligands is their like. Any other bond to one counts as another species, and so as another step. Whether such a layer would form, or last at a process's temperature, isn't tested here. Each reactant and product is at its lowest found, in a cell of its own with the whole layer. But MoCl4* was sought by landing the free molecule, so a lower form may lie behind a barrier. A path may pass through such a form, and the values still count from the given one.", "the_layer_alone_in_rev-vdW-DF2": {"copies_by_their_bonds": {"N to 1 Mo and 1 Si": 3, "N to 1 Si": 2}}, "search": "The learned potential PET-MAD began 18 scans and 40 guesses with the bonds half made, tried tops in 64 further arrangements of the spectators, and refined the lowest. DFT tried 3 of its lowest paths, and a lower one may exist. Moves between sites, of the spectators too, are taken to be faster than the step.", "known_errors": ["Against 15 barriers of small molecules on Ru, Rh, Ir and NiAl, derived from measurements (three are those of functionals that match molecular beams, one of them RPBE), the mean absolute error was 0.41 eV (46% of the mean size) in rev-vdW-DF2, 0.50 (55%) in r²SCAN+rVV10, 0.35 (39%) in optB88-vdW and 0.16 (18%) in RPBE. On average rev-vdW-DF2 put the 7 from the gas 0.56 eV (77%) too low, the 5 splittings on the surface 0.29 eV (31%) too low and the 3 recombinations 0.28 eV (22%) too high. In rev-vdW-DF2, 29 differences between them of over 0.2 eV (0.87 on average) were 58% off, and 86% had the right sign. So rev-vdW-DF2 missed our pass mark (0.2 eV and 25%, with differences under 50% off and 85% right in sign). RPBE met it. Trends between faces are barely tested. No measured case had a halogen, a precursor or a large ligand, or was on Mo or a silicide.", "In all 26 whole reactions that were checked against tabulated enthalpies (of metal halides, carbonyls and RuO₄), all four methods put the way from the gaseous precursor to the film too far uphill, by a mean 1.6 to 1.9 eV a molecule (47% to 57% of the mean size). Their spread doesn't show this error, and how it's shared among the steps is unknown.", "That check is of clean faces. Among spectators only two values were checked, water's binding among O on Ru and CO's barrier to burning among O on Rh (with 0.44 of a layer, against the measured 0.5), and the mean absolute error was 0.18 eV (20% of the mean size) in rev-vdW-DF2, 0.33 (37%) in r²SCAN+rVV10, 0.18 (21%) in optB88-vdW and 0.27 (30%) in RPBE. These are too few for a pass.", "A lower arrangement may exist. A fragment that is no step's reactant has seldom had such a start.", "Of 161 random states and tops on covered faces, a search twice as long from another seed found one lower by over 0.1 eV for 29 (18%), by 1.12 eV at most, and only a higher one for 25. It found one for 1 of the 2 that had none.", "In 14 random cases with no spin in the narrower cells, VASP's r²SCAN+rVV10 gave the saddles' heights over their two ends within 0.008 eV of this program's on average (1.0% of their mean size), and 0.04 eV at worst."], "outcome": "The top is a saddle that was converged on DFT's forces, with a negative curvature along its mode. DFT relaxations from its two sides gave the structures before and after it. Those could stop at 0.05 eV/Å, so either may be a shelf and no true minimum.", "top_above_the_reactants_eV": {"covered": {"rev-vdW-DF2": 0.54, "r²SCAN+rVV10": 0.7, "optB88-vdW": 0.56, "RPBE": 0.75, "range": "0.21 eV, 33% of their mean size (0.16 eV without RPBE)"}, "clean": {"rev-vdW-DF2": 0.12, "r²SCAN+rVV10": 0.12, "optB88-vdW": 0.17, "RPBE": 0.19}}, "top_above_the_free_molecule_eV": {"covered": {"rev-vdW-DF2": -2.23, "r²SCAN+rVV10": -2.16, "optB88-vdW": -2.21, "RPBE": 0.59, "range": "2.82 eV, 157% of their mean size (0.07 eV without RPBE)", "signs": "differ, but only by RPBE's"}, "clean": {"rev-vdW-DF2": -3.16, "r²SCAN+rVV10": -2.86, "optB88-vdW": -3.04, "RPBE": -1.25}}, "rise_of_the_top_from_the_clean_face_eV": {"rev-vdW-DF2": 0.93, "r²SCAN+rVV10": 0.7, "optB88-vdW": 0.83, "RPBE": 1.85, "range": "1.15 eV, 107% of their mean size (0.23 eV without RPBE)", "signs": "agree"}, "entrance": "PET-MAD pressed the molecule through the layer onto the slab and lifted it off in several ways, and DFT relaxed only the highest point of the lowest one or two, with the height of its centre held and springs that keep its bonds from stretching far, which can raise it. A point whose layer then moved by over 0.8 Å is passed over, so the easiest way in may be lower. It lay 5.9 Å from the slab, and at -0.33 eV against the free molecule in rev-vdW-DF2. So no clear barrier over the gas was seen, but the potential may hide one further in. The layer moved by up to 0.6 Å in that relaxation, so a point further in may lie higher.", "rates": {"about": "By transition-state theory, at kT/h over the highest in free energy of the top and the two sides, with no tunnelling, diffusion or count of equivalent paths. Where two fragments meet, a constant is per site, and is to be multiplied by both coverages. The adsorbate's atoms vibrate harmonically on a rigid slab, with imaginary modes and those under 50 cm⁻¹ raised to that, which understates the entropy of what is loosely bound. They leave out the layer's own vibrations and the entropy of its arrangements. The products apart have no energy here, so no rise to them is counted.", "°C": [200, 300, 400], "forward": {"rev-vdW-DF2_zero_point_change_to_the_top_eV": -0.02, "rev-vdW-DF2_prefactor_over_the_top_at_300_°C_per_s": "1.1e+13", "log10_rate_constant_per_s": {"rev-vdW-DF2": [7.5, 8.5, 9.2], "r²SCAN+rVV10": [5.8, 7.1, 8.0], "optB88-vdW": [7.3, 8.3, 9.0], "RPBE": [5.3, 6.7, 7.6], "range": [2.2, 1.8, 1.6], "range_without_RPBE": [1.7, 1.4, 1.2]}}, "from_the_gas": {"about": "Of an ideal gas that is trapped at every collision, and then either leaves or takes this step, on 15 sites a nm². It assumes a free way to where the path begins, which may be a ready hole in the layer, so the real chance may be orders of magnitude lower.", "collisions_per_site_and_s_at_10_Pa": [5200.0, 4800.0, 4400.0], "log10_chance_per_collision_if_the_way_in_is_free": {"rev-vdW-DF2": [0.0, 0.0, 0.0], "r²SCAN+rVV10": [0.0, 0.0, 0.0], "optB88-vdW": [0.0, 0.0, 0.0], "RPBE": [-13.7, -12.4, -11.5], "range": [13.7, 12.4, 11.5], "range_without_RPBE": [0.0, 0.0, 0.0]}}}, "in_rev-vdW-DF2": {"apart": {"MoCl4*": "Mo to 2 Mo and 2 Si; Cl to 1 Si; Cl to 1 Mo (×2); Mo to a spectator's N", "Cl*": "Cl to 1 Mo"}, "along_the_path": {"before": {"eV_against_the_top_on_the_structures_mesh": -0.2, "parting_Mo1–Cl2_Å": 2.61, "bonded": "Mo to 4 Mo and 2 Si; Cl to 1 Si; Cl to 1 Mo (×2)"}, "top": {"eV_against_the_top_on_the_structures_mesh": 0.0, "parting_Mo1–Cl2_Å": 3.29, "bonded": "Mo to 4 Mo and 2 Si; Cl to 1 Si; Cl to 1 Mo (×2)"}, "after": {"eV_against_the_top_on_the_structures_mesh": -0.28, "parting_Mo1–Cl2_Å": 4.37, "bonded": "Mo to 4 Mo and 2 Si; Cl to 1 Mo (×3)"}}, "at_the_top": {"bonds_to_the_slab_Å": {"Mo1–Si(s)": [2.42, 2.6], "Mo1–Mo(s)": [2.77, 2.89, 3.32, 3.36], "Cl2–Si(s)": [2.27], "Cl3–Mo(s)": [2.49], "Cl4–Mo(s)": [2.47]}, "own_bonds_Å": {"Mo1–Cl3": 2.37, "Mo1–Cl4": 2.46, "Mo1–Cl5": 2.44}, "bader_charge_e": -1.5, "bader_charges_e": {"Mo1": 0.83, "Cl2": -0.68, "Cl3": -0.54, "Cl4": -0.54, "Cl5": -0.58}, "work_function_eV": {"the_layer_alone": 3.42, "with_it": 4.33}, "wavenumbers_cm-1": "52i 78 86 100 117 140 151 175 192 215 234 252 257 285 330", "to_the_nearest_spectators_Å": ["Cl2–H(l) 2.36", "Cl5–H(l) 2.73", "Cl3–C(l) 3.06"], "structure_Å": "Mo1 0.00 0.00 0.94; Cl2 -3.12 0.20 1.96; Cl3 -0.14 -2.21 1.81; Cl4 -0.62 2.30 1.57; Cl5 1.12 0.32 3.09; Mo(s) -0.31 0.31 -1.80; Mo(s) 1.66 -1.17 -1.68; Mo(s) 0.07 2.92 -0.72; Mo(s) -0.66 -2.34 -0.62; Si(s) 1.89 1.02 -0.17; Si(s) -2.35 -0.42 -0.08; H(l) -5.05 -1.09 2.37; H(l) 3.31 1.90 2.71; C(l) -1.64 -4.71 2.74"}}, "doubts": ["Some of these results are doubtful; see the notes after them."], "notes_on_the_results": {"doubts": ["On PET-MAD 41 of 112 starts of MoCl4* on the clean face broke up, so it may split as it lands. Its state is only the lowest that stayed whole."]}, "run_times": ["a search for a fragment's layers with the learned potential PET-MAD (162 atoms): 3,865 s on 16 vCPUs (AMD EPYC).", "anneals by molecular dynamics, and relaxations with a learned potential, and not DFT (117 atoms): 123 s on one shared H100.", "relaxations with a learned potential, and not DFT (117 atoms): 2 s on one shared H100.", "rev-vdW-DF2 relaxation of a slab in our DFT code, 5 runs (117 atoms): 153 to 322 s each on 16 vCPUs (AMD EPYC, Intel Xeon).", "rev-vdW-DF2 single point on a slab in our DFT code, with a search for lower electronic states, 4 runs (117 to 122 atoms): 31 to 382 s each on 16 vCPUs (AMD EPYC).", "a search for a fragment's poses with the learned potential PET-MAD (77 atoms): 916 s on 16 vCPUs (AMD EPYC).", "a search for a step's saddles with the learned potential PET-MAD, 2 runs (77 to 122 atoms): 962 to 2,808 s each on 16 vCPUs (AMD EPYC, Intel Xeon).", "a search for a fragment's poses among spectators with the learned potential PET-MAD (122 atoms): 1,252 s on 16 vCPUs (AMD EPYC).", "rev-vdW-DF2 search for a saddle and its ends in our DFT code, with the learned potential PET-MAD choosing the steps (122 atoms): 3,604 s on 16 vCPUs (Intel Xeon).", "r²SCAN+rVV10 single point on a slab in our DFT code, with a search for lower electronic states, 2 runs (117 to 122 atoms): 157 to 651 s each on 16 vCPUs (AMD EPYC, Intel Xeon).", "optB88-vdW single point on a slab in our DFT code, with a search for lower electronic states, 2 runs (117 to 122 atoms): 50 to 101 s each on 16 vCPUs (AMD EPYC, Intel Xeon).", "RPBE single point on a slab in our DFT code, with a search for lower electronic states, 2 runs (117 to 122 atoms): 68 to 86 s each on 16 vCPUs (Intel Xeon).", "rev-vdW-DF2 force constants of an adsorbate by finite differences in our DFT code (122 atoms): 1,278 s on 16 vCPUs (Intel Xeon)."]}